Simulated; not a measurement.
{"formula": "InTaO4", "space_group": "P2/c", "property": "the elastic constants, and the bulk, shear and Young's moduli", "method": {"name": "small strains, starting from the crystal as relaxed in BEEF-vdW", "program": "VASP 6.6.1", "run_in": "BEEF-vdW", "as_run": ["VASP strained the relaxed crystal, in BEEF-vdW."], "in_general": "The cell is strained slightly along each independent direction, its atoms are relaxed, and the elastic constants are read from the stresses, in the ground state's own method and magnetic order. The moduli are Hill's means for a dense polycrystal at 0 K. They say how a perfect crystal gives at first, and nothing of when it yields or breaks. Our DFT code, VASP or ABINIT gives the forces and stresses, and our own scripts fit the constants to them. Outside our DFT code they also relax the atoms, and they correct VASP's stress for its cutoff."}, "notes": ["VASP strained the relaxed crystal, in BEEF-vdW."], "structure": {"cell": {"a": 4.892, "b": 5.893, "c": 5.231, "beta": 91.35}, "sites": [["In", "2e", 0, 0.1771, 0.25], ["Ta", "2f", 0.5, 0.672, 0.25], ["O", "4g", 0.2415, 0.1225, 0.6004], ["O", "4g", 0.287, 0.3965, 0.0628]], "relaxed_in": "BEEF-vdW", "starting_structure": "a measured one from the Crystallography Open Database"}, "values": {"bulk_modulus_in_GPa": 163, "shear_modulus_in_GPa": 67, "Young's_modulus_in_GPa": 177}, "notes_on_the_results": {"notes": ["Elastic constants in GPa (atoms relaxed under strains of about 1%, x along a and y in the plane of a and b): C₁₁ = 237, C₁₂ = 130, C₁₃ = 132, C₂₂ = 229, C₂₃ = 103, C₃₃ = 278, C₄₄ = 73.0, C₅₅ = 86.2, C₆₆ = 59.2, C₁₅ = 5.5, C₂₅ = −3.7, C₃₅ = 16.7, C₄₆ = −8.1.", "A polycrystal, by Hill's mean: bulk modulus 163 GPa, shear modulus 67.3 GPa, Young's modulus 177 GPa, Poisson's ratio 0.32."]}, "run_times": {"this_calculation": ["The learned potential PET-OMat, finite-difference Hessian to precondition DFT's relaxation, 9 runs (12 atoms): 9 to 10 s each on 4 vCPUs (AMD EPYC), summing to 84 s.", "VASP, BEEF-vdW relaxation in a fixed cell for the elastic constants, 9 runs (12 atoms, 120 k-points): from 3.5 min to 8.9 min (both of those: 3 steps) on 16 vCPUs, summing to 50 min.", "Together these used 14 vCPU-hours."]}}